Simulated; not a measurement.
{"formula": "Si3N4", "crystal": "β-Si3N4", "space_group": "P6_3/m", "property": "how much a point defect lowers the lattice thermal conductivity", "of": {"defect": "Ga on Si's site", "site": "6h (0.1754, 0.406, 0.25)", "charge": 0, "unpaired_electrons": 1, "guest's_distance_from_that_site_in_r²SCAN_Å": 0.07, "masses_amu": {"Ga": 69.7, "Si": 28.1}, "1e20_per_cm3_as_percent_of_the_atoms": 0.1}, "series": ["Defects on Si's site in β-Si3N4, at a charge of 0, as scatterers of heat", "Ga on Si's site in β-Si3N4, at each charge, as a scatterer of heat", "Ga on Si's site in different crystals, at a charge of 0, as a scatterer of heat"], "method": {"programs": "VASP 6.6.1 for the forces, phono3py 4.13 for three-phonon scattering and the Boltzmann equation, FourPhonon 1.3 for four-phonon scattering, and our own scripts for the sum over the three lowest branches, isotope scattering (by Tamura's formula), relaxations, force constants and T-matrix", "steps": ["The defect's spin and starting structure were taken from a separate search of ours in VASP, among several structures. By that search's energies in r²SCAN, set against HSE06's band edges, this is its stable charge for Fermi levels from 0 to 0.9 eV above the valence-band top, in a gap of 5.77 eV.", "It was relaxed in r²SCAN in supercells of 84 and 210 sites, and from r²SCAN's structure in HSE06 and in PBEsol in 84, each at that method's own lattice constants, with its spin held. Its distances and stretching constants are given for the large supercell in r²SCAN, and for the small one in the other two. ", "In each of those, force constants were calculated for the guest and its first neighbours, and for any far-moved or spin-bearing atoms and their neighbours, by moves of ±0.02 Å, with symmetry used for equivalent atoms. In r²SCAN's small supercell that was done for the nearest 17 atoms, out to about the second neighbours, and every method takes the outer ones' part from there. HSE06 and PBEsol take the change from the small supercell to the large one from r²SCAN. Further out, to about 9 Å, the change in the force constants comes from the defect's strain and the pure crystal's third-order constants.", "Each phonon's rate of scattering is the T-matrix's, which holds to all orders for one defect in an endless crystal (after Mingo and others, 2010). It's averaged over the defect's orientations, multiplied by the concentration, and added to the phonon's other rates. A rate that is given for a frequency is a weighted mean over the phonons within about 12% of it, each scaled to it as the fourth power (or within about 20% and as the square, for the pure crystal's). So near a sharp resonance it can be far from the rate at that very frequency. Mass and bonds interfere, so their separate parts don't add up to the whole. A resonance here is a frequency at which one scattering channel's phase shift rises through an odd multiple of π/2, where that channel scatters as strongly as it can. It may be sharp or very broad, and is counted only if the shift goes on by at least 0.1π before it falls back. The shifts are found with the crystal's spectrum smoothed over about 0.2% of its highest frequency, so a resonance that needs a sharper feature of that spectrum, such as a flat band's edge, isn't counted. In 200 tests on coarser grids of frequencies and wavevectors, 96% gave the same result within 3%. In the others the lowest resonance moved by up to 60%, or was found on only one grid.", "The pure crystal was relaxed in each method, at 0 K and with no thermal expansion. HSE06's was relaxed in r²SCAN with the hybrid's change in the forces and stress added, as found in a supercell of 84 atoms.", "Its harmonic force constants come from moving each atom by ±0.02 Å, in r²SCAN in a supercell of 210 atoms. HSE06's and PBEsol's are those, plus the method's own difference from r²SCAN in 84 atoms. Each supercell has one k-point, away from Γ, and a cutoff of 420 eV. The dipoles' long-range part has VASP's Born charges in PBEsol, and the electronic permittivity in r²SCAN from our DFT code. It's multiplied by 1.01 in HSE06 and 0.93 in PBEsol, as fitted to their distant force constants.", "Its third- and fourth-order constants were fitted to the forces in small, randomly shaken supercells, in r²SCAN and in PBEsol. HSE06 has no fit of its own. It takes r²SCAN's, with the third order multiplied by 1.01, the ratio of the two methods' cubic forces in one shaken supercell.", "The conductivity is the lattice's alone, with three-phonon, four-phonon and natural isotope scattering, and is a mean over directions unless one is named. Relaxation times were summed over a mesh of 1,701 wavevectors, except in the three lowest branches, which our own script summed over 6,000 distinct ones that crowd towards Γ. There the three- and four-phonon rates are interpolated, with the three-phonon ones near Γ calculated on meshes two and four times as fine. For longer waves than were calculated, both are taken to fall as the square of the frequency. What the full solution of the Boltzmann equation adds to the relaxation times' result was taken from a mesh of 275 wavevectors, and the tunnelling between branches was added."], "known_error": "This method missed our pass mark against measurements at 300 K. For 11 impurities that give few free carriers, r²SCAN's added thermal resistivity is typically off by a factor of 1.6, either way, where the mark was 1.5. The worst three are off by 2.5 to 3, and the conductivity itself typically by 22%. Of 21 pairs of their samples that differ clearly, 15 are in the right order. A twelfth impurity gave no result. The change in the force constants is cut off beyond the nearest atoms, in every method alike. Against r²SCAN's own forces for a frozen sound wave, on ten dopants, that put the bonds' part of the scattering off by about 10% in the middle of the acoustic band, and by a typical factor of 1.5 (2.7 at worst) at the lowest frequencies tested, either way. Against published calculations of 12 defects, r²SCAN's added resistivity is within 40% for nine. For three shallow dopants it's about two to four times smaller than theirs, which we haven't explained."}, "results": {"r²SCAN": {"mean_conductivity_at_300_K_W_per_m_K": {"pure": 208, "1e17 per cm³": 207, "1e18 per cm³": 201, "1e19 per cm³": 164, "1e20 per cm³": 84.6, "1e21 per cm³": 35.8}, "defects_per_cm3_that_lower_it_by": {"a tenth": 3.6e+18, "half": 5.6e+19}, "with_1e20_defects_per_cm3": {"fall_at_300_K_percent": 59, "added_thermal_resistivity_at_300_K_m_K_per_kW": 7.0, "conductivity_at_300_K_with_part_of_the_scattering_W_per_m_K": {"the change of mass alone": 130, "the change of the bonds alone": 120}, "other_conductivities_W_per_m_K": {"across c, at 300 K": {"pure": 143, "with_defects": 66.2}, "along c, at 300 K": {"pure": 337, "with_defects": 121}, "at 200 K": {"pure": 395, "with_defects": 125}, "at 400 K": {"pure": 137, "with_defects": 66.1}, "at 600 K": {"pure": 80.8, "with_defects": 47.5}, "with boundaries that limit free paths to 20 nm, at 300 K": {"pure": 25.1, "with_defects": 16.6}, "with boundaries that limit free paths to 100 nm, at 300 K": {"pure": 66.8, "with_defects": 29.9}, "with boundaries that limit free paths to 1000 nm, at 300 K": {"pure": 143, "with_defects": 49.0}}, "below_which_half_of_the_heat_is_carried_by_relaxation_times_at_300_K": {"frequency_THz": {"pure": 5.0}, "free_path_nm": {"pure": 260}}, "mean_scattering_rates_of_phonons_at_300_K_per_ns": {"2 THz": {"by_the_defects": 1.5, "by_their_mass_alone": 0.32, "by_their_bonds_alone": 0.7, "in_the_pure_crystal": 5.8}, "3 THz": {"by_the_defects": 24, "by_their_mass_alone": 2.5, "by_their_bonds_alone": 8.9, "in_the_pure_crystal": 13}, "4 THz": {"by_the_defects": 75, "by_their_mass_alone": 7.7, "by_their_bonds_alone": 12, "in_the_pure_crystal": 17}, "6 THz": {"by_the_defects": 230, "by_their_mass_alone": 75, "by_their_bonds_alone": 85, "in_the_pure_crystal": 37}, "8 THz": {"by_the_defects": 180, "by_their_mass_alone": 72, "by_their_bonds_alone": 140, "in_the_pure_crystal": 52}, "12 THz": {"by_the_defects": 140, "by_their_mass_alone": 48, "by_their_bonds_alone": 120, "in_the_pure_crystal": 86}}}, "lowest_resonance": {"frequency_THz": 5.0}, "the_guest's_neighbours": [{"to": "3 N", "distance_Å": 1.86, "stretching_constant_eV_per_Å2": 13.7}, {"to": "1 N", "distance_Å": 1.93, "stretching_constant_eV_per_Å2": 9.9}], "Si's_neighbours_in_the_pure_crystal": [{"to": "4 N", "distance_Å": 1.73, "stretching_constant_eV_per_Å2": 15.8}], "principal_stiffnesses_against_moving_that_atom_alone_eV_per_Å2": {"Ga": [15.9, 25.3, 29.7], "Si in the pure crystal": [33.6, 36.5, 38.8]}}, "HSE06": {"mean_conductivity_at_300_K_W_per_m_K": {"pure": 207, "1e17 per cm³": 207, "1e18 per cm³": 201, "1e19 per cm³": 163, "1e20 per cm³": 84.1, "1e21 per cm³": 35.9}, "defects_per_cm3_that_lower_it_by": {"a tenth": 3.6e+18, "half": 5.5e+19}, "with_1e20_defects_per_cm3": {"fall_at_300_K_percent": 59, "added_thermal_resistivity_at_300_K_m_K_per_kW": 7.1, "conductivity_at_300_K_with_part_of_the_scattering_W_per_m_K": {"the change of mass alone": 130, "the change of the bonds alone": 118}, "other_conductivities_W_per_m_K": {"across c, at 300 K": {"pure": 143, "with_defects": 66.5}, "along c, at 300 K": {"pure": 336, "with_defects": 119}, "at 200 K": {"pure": 391, "with_defects": 124}, "at 400 K": {"pure": 137, "with_defects": 65.9}, "at 600 K": {"pure": 81.0, "with_defects": 47.4}, "with boundaries that limit free paths to 20 nm, at 300 K": {"pure": 25.3, "with_defects": 16.7}, "with boundaries that limit free paths to 100 nm, at 300 K": {"pure": 67.2, "with_defects": 29.9}, "with boundaries that limit free paths to 1000 nm, at 300 K": {"pure": 143, "with_defects": 48.8}}, "below_which_half_of_the_heat_is_carried_by_relaxation_times_at_300_K": {"frequency_THz": {"pure": 5.0}, "free_path_nm": {"pure": 260}}, "mean_scattering_rates_of_phonons_at_300_K_per_ns": {"2 THz": {"by_the_defects": 1.3, "by_their_mass_alone": 0.32, "by_their_bonds_alone": 0.63, "in_the_pure_crystal": 6.0}, "3 THz": {"by_the_defects": 22, "by_their_mass_alone": 2.5, "by_their_bonds_alone": 7.8, "in_the_pure_crystal": 13}, "4 THz": {"by_the_defects": 77, "by_their_mass_alone": 7.7, "by_their_bonds_alone": 12, "in_the_pure_crystal": 17}, "6 THz": {"by_the_defects": 230, "by_their_mass_alone": 74, "by_their_bonds_alone": 94, "in_the_pure_crystal": 37}, "8 THz": {"by_the_defects": 180, "by_their_mass_alone": 71, "by_their_bonds_alone": 150, "in_the_pure_crystal": 53}, "12 THz": {"by_the_defects": 150, "by_their_mass_alone": 48, "by_their_bonds_alone": 120, "in_the_pure_crystal": 86}}}, "lowest_resonance": {"frequency_THz": 4.9}, "the_guest's_neighbours": [{"to": "3 N", "distance_Å": 1.85, "stretching_constant_eV_per_Å2": 14.0}, {"to": "1 N", "distance_Å": 1.95, "stretching_constant_eV_per_Å2": 8.5}], "Si's_neighbours_in_the_pure_crystal": [{"to": "4 N", "distance_Å": 1.73, "stretching_constant_eV_per_Å2": 16.1}], "principal_stiffnesses_against_moving_that_atom_alone_eV_per_Å2": {"Ga": [15.5, 25.7, 30.2], "Si in the pure crystal": [33.9, 37.0, 39.3]}}, "PBEsol": {"no_result": "Relaxed in PBEsol, in the small supercell, its highest filled level lies only 0.09 eV below the lowest empty one of that spin. Its vibrations would then mix those levels, which force constants don't describe."}}, "agreement": "At 300 K, 1e20 of these defects per cm³ lower the mean conductivity by 59% in r²SCAN and 59% in HSE06. So the methods agree closely on the added resistivity, whose largest value is 1.01 times the smallest. Beside that of the Si that it replaces, the guest's mean stiffness is 35% lower in r²SCAN and 35% lower in HSE06. In r²SCAN and HSE06 the changes of mass and of the bonds scatter about equally. The lowest resonance is at 5.0 THz in r²SCAN and 4.9 THz in HSE06.", "structure": {"host": {"cell_in_Å": {"r²SCAN": {"a": 7.605, "c": 2.906}, "HSE06": {"a": 7.598, "c": 2.902}, "PBEsol": {"a": 7.626, "c": 2.911}}, "sites_in_r²SCAN": [["Si", "6h", 0.1754, 0.406, 0.25], ["N", "2c", 0.3333, 0.6667, 0.25], ["N", "6h", 0.3303, 0.299, 0.25]], "starting_structure": "a measured one from the Crystallography Open Database"}, "the_guest's_place_in_r²SCAN_as_fractions_of_the_cell": [0.166, 0.397, 0.25], "nearby_atoms_in_r²SCAN_in_Å_from_the_guest_with_x_along_a_and_y_in_the_plane_of_a_and_b": [["Ga", 0.0, 0.0, 0.0], ["N", 1.74, -0.67, 0.0], ["N", -0.85, -0.47, 1.58], ["N", -0.85, -0.47, -1.58], ["N", 0.26, 1.91, 0.0], ["Si", 0.03, 0.03, -2.92], ["Si", 0.03, 0.03, 2.92], ["Si", -2.21, -1.47, 1.48], ["Si", -2.21, -1.47, -1.48], ["Si", 2.49, -1.1, 1.45], ["Si", 2.49, -1.1, -1.45], ["Si", -1.19, 2.87, 0.0], ["N", -2.54, 1.79, 0.0], ["Si", 1.9, 2.52, 0.0], ["N", -2.17, -2.4, 0.0], ["N", 0.24, 1.77, -2.84], ["N", 0.24, 1.77, 2.84]]}, "notes": {"on all the methods": ["These values are for this defect alone, spread at random, with no clusters or precipitates. The higher concentrations may be far more than the crystal can dissolve.", "Scattering by the defect's spin, or by its hopping between equivalent distortions, is left out.", "In r²SCAN the defect has less symmetry in the small supercell than in the large one. So where HSE06 and PBEsol split neighbours or stiffnesses that are alike in r²SCAN, that's probably their small supercell's doing.", "Spin–orbit coupling is left out.", "In r²SCAN, the added resistivity at 1e20 per cm³ changes by 1.2% without the finest mesh of wavevectors, by relaxation times, and by 4% if the second neighbours' own force constants come from the strain alone.", "Our conductivity of pure β-Si3N4 is about twice the measured one in r²SCAN and HSE06, and 1.5 times in PBEsol. Li and others (1999) found 69 W/(m K) across c and 180 along it, in single grains of a ceramic, and Tatsumi, Togo and Tanaka (arXiv:1612.08480), who quote that, calculated nearly the same. We haven't explained the gap, though fresh force constants in PBEsol gave our own value again within 5%. So our conductivities, and the shares by which defects lower them, may be much too high.", "The pure crystal's own force constants and scattering rates were calculated once beforehand, in 600 core-hours, which the runs below leave out."], "on r²SCAN": ["Its highest filled level lies only 0.28 eV below the lowest empty one of that spin. The force constants are sensitive to that gap, and phonons may also scatter by exciting the electrons, which is left out."]}, "run_times": ["r²SCAN relaxation in VASP (84 atoms): 1,039 s on 16 vCPUs (AMD EPYC).", "r²SCAN force constants in VASP, 6 runs (84 atoms): 798 to 1,805 s each on 16 vCPUs (AMD EPYC).", "the change in the force constants, and the supercell's stability, 3 runs: 1 to 3 s each on 4 vCPUs (AMD EPYC).", "r²SCAN relaxation in VASP, 2 runs (210 atoms): 614 to 3,377 s each on 32 vCPUs (AMD EPYC, Intel Xeon).", "r²SCAN force constants in VASP, 6 runs (210 atoms): 1,940 to 3,977 s each on 32 vCPUs (AMD EPYC, Intel Xeon).", "the T-matrix, and the Boltzmann equation in phono3py, 2 runs: 156 to 173 s each on 16 vCPUs (Intel Xeon).", "the scattering's phase shifts, for any resonances, 2 runs: 72 to 73 s each on 16 vCPUs (Intel Xeon).", "HSE06 relaxation in VASP (84 atoms): 982 s on 32 vCPUs (AMD EPYC).", "HSE06 single point, with the orbitals' phases, in VASP (84 atoms): 258 s on 32 vCPUs (AMD EPYC).", "HSE06 force constants in VASP, 4 runs (84 atoms): 1,143 to 2,830 s each on 32 vCPUs (AMD EPYC).", "PBEsol relaxation in VASP (84 atoms): 401 s on 16 vCPUs (AMD EPYC)."]}